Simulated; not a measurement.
{"formula": "MgHgSe2", "space_group": "Pmn2_1", "property": "band gap", "method": {"name": "HSE06, without phonons or spin–orbit coupling, but for the values that name the coupling", "program": "dft", "known_error": "In our tests on 150 semiconductors to which it gave 1 to 4 eV, HSE06 missed the measured gap by 0.3 eV on average, and was up to about 1 eV too narrow in ionic ones."}, "notes": ["The change that spin–orbit coupling makes to the gap is from HSE06 made self-consistent with it.", "In our tests on 16 gaps under 4 eV, HSE06 with the coupling was 0.2 eV narrower than measured on average, and it can be 1 eV narrower in an ionic crystal."], "structure": {"cell": {"a": 4.292, "b": 7.333, "c": 6.979}, "sites": [["Mg", "2a", 0, 0.0803, 0], ["Hg", "2a", 0, 0.4085, 0.4966], ["Se", "2a", 0, 0.0663, 0.3677], ["Se", "2a", 0, 0.4105, 0.8789]], "relaxed_in": "r²SCAN+rVV10", "starting_structure": "a calculated one from the Alexandria database"}, "values": {"band_gap_eV": 1.32, "gap_type": "direct", "valence_top_at": "Γ", "conduction_bottom_at": "Γ", "least_direct_gap_eV": 1.32, "band_gap_with_spin_orbit_eV": 1.26, "least_direct_gap_with_spin_orbit_eV": 1.26}, "ground_state": {"method": "r²SCAN+rVV10", "program": "dft", "energy_above_hull_meV_per_atom": 35, "band_gap_eV": 0.84, "band_gap_with_spin_orbit_eV": 0.8, "magnetic_order": "none"}, "run_times": {"this_property": ["HSE06 single point with band energies (8 atoms, 72 k-points, bands at 1 k-point): 32 s on 16 vCPUs (AMD EPYC).", "HSE06 single point (8 atoms, 16 k-points): 11 s on 16 vCPUs (AMD EPYC).", "HSE06+SOC single point (8 atoms, 16 k-points): 1.7 min on 16 vCPUs (AMD EPYC).", "Together these used 38 vCPU-minutes."]}}